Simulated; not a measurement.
{"formula": "Au5Zn4In", "space_group": "P4/mmm", "property": "orbital make-up of the electronic states", "method": {"name": "r²SCAN, with Löwdin's projections of the states", "program": "our DFT code", "known_error": "In our tests on 61 crystals, our DFT code and VASP agreed within 0.05 eV on a centre and 1 point on a share nine times in ten, but another choice of orbitals often changes a share by 10 to 60% of itself, and typically moves a centre by 0.1 eV, or by 0.3 for an early metal's d and 0.7 for a metal's p."}, "notes": ["Our DFT code projects the states on free atoms' orbitals, made orthogonal by Löwdin's method, and our own script averages over energy, so counts and shares are approximate.", "A shell's centre is the mean energy of the middle 80% of its filled states, over all its element's atoms, and its marks are the means around their 10% and 90% points. Its count includes its share of the bonds, so a formally empty shell has one too.", "In our tests against measurement (in arXiv:1505.05245 and arXiv:2007.11150), r²SCAN put the d states of Zn and Cd 1.6 to 3.2 eV too high.", "Energies are from the Fermi level, and states are counted down to −12 eV, or −17 for Zn 3d, In 5s and In 5p. A shell may have gaps between its marks, so its centre is a mean and needn't be a level. Weight in a distant band can pull a mark far out, and the centre too.", "Densities of states are of both spins, and are converged to about 5%, except beside narrow peaks and in dips. Those at the Fermi level are averaged over about 0.1 eV, so beside a steep edge they take in its tail.", "These states are calculated without spin–orbit coupling, which would split Au 5d and In 5p."], "caution": "Some of these results are doubtful; see the notes after them.", "structure": {"cell": {"a": 3.227, "c": 15.867}, "sites": [["Au", "1a", 0, 0, 0], ["Au", "2g", 0, 0, 0.19], ["Au", "2g", 0, 0, 0.3782], ["Zn", "2h", 0.5, 0.5, 0.0948], ["Zn", "2h", 0.5, 0.5, 0.284], ["In", "1d", 0.5, 0.5, 0.5]], "relaxed_in": "r²SCAN", "starting_structure": "a calculated one from the Alexandria database"}, "values": {"filled_shells": {"Au 5d": {"electrons_per_atom": 9.8, "centre_eV": -5.16, "lower_mark_eV": -7.1, "upper_mark_eV": -3.8}, "Zn 3d": {"electrons_per_atom": 10.0, "centre_eV": -7.97, "lower_mark_eV": -8.4, "upper_mark_eV": -6.9}, "In 5s": {"electrons_per_atom": 1.3, "centre_eV": -5.76, "lower_mark_eV": -9.5, "upper_mark_eV": -0.7}, "In 5p": {"electrons_per_atom": 2.4, "centre_eV": -4.3, "lower_mark_eV": -8.4, "upper_mark_eV": -0.9}}, "states_at_the_fermi_level_per_eV_per_atom": 0.23, "mean_states_per_eV_per_atom_in_ranges_from_the_fermi_level": {"−1.5 to 0 eV": 0.26, "−0.3 to 0 eV": 0.24, "0 to 0.3 eV": 0.23, "0 to 1.5 eV": 0.26}, "shares_at_the_fermi_level_percent": {"Au 5d": 12, "In 5p": 11, "In 5s": 9, "Zn 3d": 1, "the rest": 67}, "states_at_the_fermi_level_per_eV_per_atom_of_its_element": {"Au 5d": 0.054, "Zn 3d": 0.005, "In 5s": 0.21, "In 5p": 0.26}}, "ground_state": {"method": "r²SCAN", "program": "our DFT code", "energy_above_hull_meV_per_atom": 45, "magnetic_order": "none"}, "notes_on_the_results": {"notes": ["Within 1.5 eV of the Fermi level the density of states, per eV and atom and averaged over about 0.1 eV, is highest (0.38) at the upper end of that range. Within 1.5 eV of the Fermi level it is lowest (0.22) at +0.45 eV.", "The rest of the states lies in shells that aren't named, such as most elements' outer s, or in no orbital, as between the atoms. At the Fermi level it is so large that the named shells are a poor description. Most metals' empty p shells aren't projected on, so their neighbours' counts and shares take in part of that weight."]}, "run_times": {"this_property": ["Our DFT code, r²SCAN single point with density of states (10 atoms, 363 k-points, 2,000-point k-mesh for the density of states): 20 s on 16 vCPUs (AMD EPYC)."]}}